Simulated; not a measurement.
{"series": "The ions of Ir(acac)(CO)ₙ, in the gas", "what_changes": "the number of CO ligands, n", "about": "These values are gathered from the members' own records, and the series may have further members that aren't given here. A pair of members is compared in the methods that have both. The methods disagree on it if two put it in opposite orders, each by more than any stated margin, and it's otherwise too close to tell if one is within that margin. Signs are counted likewise. A percentage is null where the mean size is within the margin. Agreement between methods doesn't show that they're right.", "quantities": [{"quantity": "the vertical ionisation energy, in eV", "methods_and_checks": ["Single points in PySCF, in a triple-zeta basis with diffuse functions (quadruple zeta for CCSD(T)), on ωB97X-D3(BJ) structures, with a shared spin–orbit shift and, unless the value is vertical, zero-point energy. A member may never have been made. The check that follows covers only the members that are marked as within it. On 24 measured vertical ionisation energies of transition metals' compounds (d⁰ and d¹⁰ halides and oxides, metallocenes and two carbonyls), ωB97M-V is off by a mean of 0.22 eV (2.3%), which passes the limit of 5% that was set beforehand, as do its trends."], "members": [{"member": "Ir(acac)", "ωB97M-V": 6.77, "PBE0-D3(BJ)": 6.8, "r²SCAN-D4": 6.88, "B2GP-PLYP-D3(BJ)": 6.97, "CCSD(T)": 7.04}, {"member": "Ir(acac)(CO)", "ωB97M-V": 7.51, "PBE0-D3(BJ)": 7.52, "r²SCAN-D4": 7.55, "B2GP-PLYP-D3(BJ)": 7.75}, {"member": "Ir(acac)(CO)2", "ωB97M-V": 8.16, "PBE0-D3(BJ)": 8.2, "r²SCAN-D4": 8.16, "B2GP-PLYP-D3(BJ)": 8.48}], "agreement": {"margin": 0.05, "all methods": {"on_each_member's_sign": {"agree": 3, "disagree": 0}, "on_each_pair's_order": {"agree": 3, "disagree": 0}}, "PBE0-D3(BJ) against ωB97M-V": {"on_each_member's_sign": {"agree": 3, "disagree": 0}, "on_each_pair's_order": {"agree": 3, "disagree": 0}, "mean_difference": 0.0267, "mean_absolute_difference_as_percent_of_the_mean_size": 0.4, "mean_absolute_difference_in_changes_between_members_as_percent_of_their_mean_size": 2.2}, "r²SCAN-D4 against ωB97M-V": {"on_each_member's_sign": {"agree": 3, "disagree": 0}, "on_each_pair's_order": {"agree": 3, "disagree": 0}, "mean_difference": 0.05, "mean_absolute_difference_as_percent_of_the_mean_size": 0.7, "mean_absolute_difference_in_changes_between_members_as_percent_of_their_mean_size": 7.9}, "B2GP-PLYP-D3(BJ) against ωB97M-V": {"on_each_member's_sign": {"agree": 3, "disagree": 0}, "on_each_pair's_order": {"agree": 3, "disagree": 0}, "mean_difference": 0.253, "mean_absolute_difference_as_percent_of_the_mean_size": 3.4, "mean_absolute_difference_in_changes_between_members_as_percent_of_their_mean_size": 8.6}}}, {"quantity": "the adiabatic ionisation energy, in eV", "methods_and_checks": ["Single points in PySCF, in a triple-zeta basis with diffuse functions (quadruple zeta for CCSD(T)), on ωB97X-D3(BJ) structures, with a shared spin–orbit shift and, unless the value is vertical, zero-point energy. A member may never have been made. Each ion has the lowest form that any start reached. Other isomers weren't searched for, and may lie lower. The check that follows covers only the members that are marked as within it. On 23 measured adiabatic ionisation energies of transition metals' compounds (small oxides, carbonyls, Cp compounds and three monofluorides), ωB97M-V is off by a mean of 0.22 eV (2.9%), which passes the limit of 5% that was set beforehand, as do its trends."], "members": [{"member": "Ir(acac)", "ωB97M-V": 6.74, "PBE0-D3(BJ)": 6.78, "r²SCAN-D4": 6.85, "B2GP-PLYP-D3(BJ)": 6.94, "CCSD(T)": 7.02}, {"member": "Ir(acac)(CO)", "ωB97M-V": 7.34, "PBE0-D3(BJ)": 7.41, "r²SCAN-D4": 7.49, "B2GP-PLYP-D3(BJ)": 7.64}, {"member": "Ir(acac)(CO)2", "ωB97M-V": 7.9, "PBE0-D3(BJ)": 8.03, "r²SCAN-D4": 8.13, "B2GP-PLYP-D3(BJ)": 8.32}], "agreement": {"margin": 0.05, "all methods": {"on_each_member's_sign": {"agree": 3, "disagree": 0}, "on_each_pair's_order": {"agree": 3, "disagree": 0}}, "PBE0-D3(BJ) against ωB97M-V": {"on_each_member's_sign": {"agree": 3, "disagree": 0}, "on_each_pair's_order": {"agree": 3, "disagree": 0}, "mean_difference": 0.08, "mean_absolute_difference_as_percent_of_the_mean_size": 1.1, "mean_absolute_difference_in_changes_between_members_as_percent_of_their_mean_size": 7.8}, "r²SCAN-D4 against ωB97M-V": {"on_each_member's_sign": {"agree": 3, "disagree": 0}, "on_each_pair's_order": {"agree": 3, "disagree": 0}, "mean_difference": 0.163, "mean_absolute_difference_as_percent_of_the_mean_size": 2.2, "mean_absolute_difference_in_changes_between_members_as_percent_of_their_mean_size": 10.3}, "B2GP-PLYP-D3(BJ) against ωB97M-V": {"on_each_member's_sign": {"agree": 3, "disagree": 0}, "on_each_pair's_order": {"agree": 3, "disagree": 0}, "mean_difference": 0.307, "mean_absolute_difference_as_percent_of_the_mean_size": 4.2, "mean_absolute_difference_in_changes_between_members_as_percent_of_their_mean_size": 19.0}}}, {"quantity": "the adiabatic electron affinity, in eV", "methods_and_checks": ["Single points in PySCF, in a triple-zeta basis with diffuse functions (quadruple zeta for CCSD(T)), on ωB97X-D3(BJ) structures, with a shared spin–orbit shift and, unless the value is vertical, zero-point energy. A member may never have been made. Each ion has the lowest form that any start reached. Other isomers weren't searched for, and may lie lower. The check that follows covers only the members that are marked as within it. On 36 measured adiabatic electron affinities of transition metals' compounds (mostly oxides and carbonyls, with only two halides), ωB97M-V is off by a mean of 0.20 eV (9.8%), which passes the limit of 12% that was set beforehand, as do its trends."], "members": [{"member": "Ir(acac)", "note": "The doublet of Ir(acac)⁻ lies too close to its quartet to be sure of its spin.", "ωB97M-V": 0.72, "PBE0-D3(BJ)": 0.67, "r²SCAN-D4": 0.74, "B2GP-PLYP-D3(BJ)": 0.63, "CCSD(T)": 0.73}, {"member": "Ir(acac)(CO)", "ωB97M-V": 1.57, "PBE0-D3(BJ)": 1.58, "r²SCAN-D4": 1.68, "B2GP-PLYP-D3(BJ)": 1.75}, {"member": "Ir(acac)(CO)2", "ωB97M-V": 0.44, "PBE0-D3(BJ)": 0.62, "r²SCAN-D4": 0.75, "B2GP-PLYP-D3(BJ)": 0.51}], "agreement": {"margin": 0.05, "all methods": {"on_each_member's_sign": {"agree": 3, "disagree": 0}, "on_each_pair's_order": {"agree": 2, "disagree": 0, "too_close_to_tell": 1}}, "PBE0-D3(BJ) against ωB97M-V": {"on_each_member's_sign": {"agree": 3, "disagree": 0}, "on_each_pair's_order": {"agree": 2, "disagree": 0, "too_close_to_tell": 1}, "mean_difference": 0.0467, "mean_absolute_difference_as_percent_of_the_mean_size": 8.8, "mean_absolute_difference_in_changes_between_members_as_percent_of_their_mean_size": 20.4}, "r²SCAN-D4 against ωB97M-V": {"on_each_member's_sign": {"agree": 3, "disagree": 0}, "on_each_pair's_order": {"agree": 2, "disagree": 0, "too_close_to_tell": 1}, "mean_difference": 0.147, "mean_absolute_difference_as_percent_of_the_mean_size": 16.1, "mean_absolute_difference_in_changes_between_members_as_percent_of_their_mean_size": 25.7}, "B2GP-PLYP-D3(BJ) against ωB97M-V": {"on_each_member's_sign": {"agree": 3, "disagree": 0}, "on_each_pair's_order": {"agree": 3, "disagree": 0}, "mean_difference": 0.0533, "mean_absolute_difference_as_percent_of_the_mean_size": 12.5, "mean_absolute_difference_in_changes_between_members_as_percent_of_their_mean_size": 23.9}}}, {"quantity": "the peak of the total cross section for ionisation by electrons, in Å²", "methods_and_checks": ["The binary-encounter-Bethe (BEB) model, on PySCF's Hartree–Fock orbitals with its threshold moved to DFT's ionisation energy, or on G₀W₀'s levels from ωB97X-D3(BJ). Both have core potentials beyond Ne. On 1 measured peak cross section of a transition metal's compound, BEB on Hartree–Fock's levels is off by 0.30 Å² (2.0%), but that is too few to judge."], "members": [{"member": "Ir(acac)", "BEB on Hartree–Fock's levels": 21.4, "BEB on G₀W₀'s levels": 25.6}, {"member": "Ir(acac)(CO)", "BEB on Hartree–Fock's levels": 22.5, "BEB on G₀W₀'s levels": 26.7}, {"member": "Ir(acac)(CO)2", "BEB on Hartree–Fock's levels": 24.0, "BEB on G₀W₀'s levels": 28.4}], "agreement": {"BEB on G₀W₀'s levels against BEB on Hartree–Fock's levels": {"on_each_member's_sign": {"agree": 3, "disagree": 0}, "on_each_pair's_order": {"agree": 3, "disagree": 0}, "mean_difference": 4.27, "mean_absolute_difference_as_percent_of_the_mean_size": 18.9, "mean_absolute_difference_in_changes_between_members_as_percent_of_their_mean_size": 7.7}}}, {"quantity": "the mean static electronic polarisability, in Å³", "methods_and_checks": ["ωB97M-V without its VV10 term, in PySCF, with all electrons in x2c-TZVPPall and diffuse functions. The polarisability is the electronic part alone, from the dipole in small static fields. The check that follows covers only the members that are marked as within it. On 16 measured polarisabilities (of hydrides, halides, three metallocenes and OsO4), ωB97M-V is off by a mean of 0.31 Å³ (3.6%), which passes the limit of 6% that was set beforehand, as do its trends."], "members": [{"member": "Ir(acac)", "ωB97M-V": 17.3}, {"member": "Ir(acac)(CO)", "ωB97M-V": 19.0}, {"member": "Ir(acac)(CO)2", "ωB97M-V": 20.7}]}]}